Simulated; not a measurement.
{"formula": "AgMgGaF6", "space_group": "P-31c", "property": "point defect", "of": {"defect": "interstitial H"}, "method": {"name": "r²SCAN supercell at one k-point, searched from several starting structures in PBEsol, relaxed in VASP, given its energies by single points in our DFT code, corrected for its size, and set against HSE06's band edges", "program": "VASP 6.6.1 for the supercells' structures, with our DFT code for their energies, our DFT code for the band edges and the permittivity, and pydefect 0.10.1 for the correction", "known_error": "Hydrogen's levels were 0.07 eV from measured ones on average in eight semiconductors, though in wide gaps it came out deep where a shallow state is also seen; formation energies were 0.5 eV off for Schottky and Frenkel pairs, nearly all in halides, and a like calculation of neutral oxygen vacancies was 0.8 eV off. All those tests but the oxygen vacancies' had VASP's energies for the supercells, and not our DFT code's. The cells weren't relaxed again in our DFT code, which would usually change the energies only slightly. A capture's relaxation and emission peak are more sensitive to that."}, "notes": ["Charges from +1 to −1 were calculated, in a supercell of 72 atoms whose images lie 10.3 Å apart. There, at one mean-value k-point, away from Γ, VASP relaxed eleven defect structures with PBEsol, and then, with r²SCAN, the best at each charge that the defect held. A relaxation stops, often at its first step in the second functional, once it is predicted to gain under 4 meV more in the first or 8 meV in the second, and that gain is counted. One that runs out of steps may have up to 50 meV left. The size correction (after Kumagai and Oba) uses a static permittivity of 5.6.", "Only its likeliest places were calculated, so a lower one may have been missed. Only the nearest neighbours are listed, so longer bonds may be left out. HSE06 often makes so wide a gap too narrow, by a few tenths of an eV or, in the widest, by over 2 eV, so levels may lie further from one edge or both than is given, and one just inside the true gap may be missed. The edges' error also passes into the formation energies of charged states, and of those with a shallow or localised carrier.", "The remaining notes are on the crystal's structure and ground state.", "r²SCAN puts Cu's and Ag's filled d levels too high, so such a compound's gap is typically 1 to 2 eV too narrow, and can close."], "structure": {"cell": {"a": 5.202, "c": 10.284}, "sites": [["Ag", "2b", 0, 0, 0], ["Mg", "2c", "1/3", "2/3", 0.25], ["Ga", "2d", "2/3", "1/3", 0.25], ["F", "12i", 0.0132, 0.3806, 0.6482]], "relaxed_in": "r²SCAN", "starting_structure": "a calculated one from the Alexandria database"}, "values": {"host_band_gap_eV": 4.56, "stable_charges": [1, -1], "transition_levels": [{"charges": "+1/-1", "above_valence_band_eV": 3.25, "below_conduction_band_eV": 1.31}], "formation_energy_with_fermi_level_at_valence_band_top_eV": {"+1": -0.68, "0": 3.0, "-1": 5.82}, "formation_energy_with_fermi_level_in_mid_gap_eV": 1.6, "growth_for_these_energies": {"favours_the_defect": "most", "chemical_potentials_from_elements_at_0_K_eV": {"H": -0.84}, "in_equilibrium_with": ["the phases into which the crystal would decompose, in its place", "solid GaF₃ from the Materials Project", "solid MgF₂ from the Materials Project", "solid Ag₂MgGaF₇ (structure by analogy)", "solid Ag₂F from the Materials Project", "solid AgH₃F₄ (structure by analogy)"]}, "capture_of_a_carrier": {"charge_before": -1, "captures": "hole", "zero_phonon_line_eV": 2.83, "relaxation_energy_eV": null, "mean_phonon_energy_meV": null, "huang_rhys_factor": null, "classical_barrier_to_nonradiative_capture_eV": null, "emission_peak_if_radiative_eV": null, "emission_width_at_300_K_eV": null}}, "ground_state": {"method": "r²SCAN", "program": "our DFT code", "energy_above_hull_meV_per_atom": 28, "magnetic_order": "none"}, "notes_on_the_results": {"notes": ["Aligned by the mean electrostatic potential, HSE06's valence-band top lies 1.13 eV below r²SCAN's, and its conduction-band bottom 0.55 eV above r²SCAN's, whose gap is 2.88 eV with the supercell's settings. Unless it is said below, a deep level stays put while those edges move, so its depth changes by that edge's shift.", "The formation energies and levels are from single points in our DFT code with r²SCAN, at the same k-point, on the structures that VASP relaxed: the perfect cell's and the defect's at charges of +1, 0 and −1. The elements' energies are our DFT code's too, as the chemical potentials are. The structures, the spins, the orbitals that decide which states count and the relaxation that follows a capture are VASP's. So are r²SCAN's own gap and band edges above, and the energy by which the perfect crystal traps a carrier, which therefore compares only roughly with the energies here.", "The level (+1/−1) takes more than one electron at once (negative U), and there the charge 0 lies 0.43 eV higher.", "At a charge of +1, it has 2 F at 1.16 Å. At a charge of −1, it has 1 Ga at 1.60 Å and 1 Ag at 1.96 Å, and one F atom has moved 1.3 Å away from it.", "These energies put the crystal 28 meV per atom above its competing phases of other formulas, which is within the functional's error, so it is taken as level with them, which narrows the chemical potentials' range or fixes them. From H₂ gas at 1000 K and 1 bar, whatever else that would form, H⁺ costs −0.81 eV with the Fermi level at the valence-band top.", "At a charge of −1 the defect can capture a hole from the valence-band top, which frees 2.83 eV. The energy that the atoms then give to phonons is uncertain, since before they move the captured carrier may lie partly in a band, so it isn't given, and nor is what follows from it. Any error in HSE06's gap passes into these energies. This capture is at the level (0/−1), 2.83 eV above the valence-band top and 1.73 eV below the conduction-band bottom. That isn't among the levels above, since the state at a charge of 0 misses being stable by 0.43 eV where it comes nearest. In that state, with one unpaired electron and 74% of the atoms' spin on one Ag and one H, it has 1 Ag at 1.59 Å and 1 F at 1.61 Å. The hole is taken from its band's edge, though by this method it first traps itself in this crystal, by 1.29 eV, which would lower the zero-phonon line by as much.", "F₂ and H₂ are taken as no richer than at 1000 K and 1 bar, and all else is at 0 K. Steam and hydrogen's other gaseous compounds are counted only as solids at 0 K, so in a crystal that hydrogen reduces easily the true formation energy is higher. With the Fermi level less than 0.68 eV above the valence-band top its energy is below zero, so it would form until it had pushed the Fermi level back."]}, "run_times": {"this_property": ["Our DFT code, r²SCAN single point, 2 runs (18 atoms): 8 s (48 k-points) and 14 s (196 k-points) on 4 vCPUs (AMD EPYC).", "Our DFT code, HSE06 single point with band energies (18 atoms, 48 k-points, bands at 2 k-points): 78 s on 16 vCPUs (Intel Xeon).", "Our DFT code, r²SCAN single point with band energies (18 atoms, 108 k-points, bands at 4 k-points): 12 s on 4 vCPUs (AMD EPYC).", "Our DFT code, r²SCAN DFPT Γ-point phonons, permittivity and Born charges with their ground state (18 atoms, 75 k-points, further k-points of its own for the field's response): 42 s on 16 vCPUs (AMD EPYC).", "pydefect, finite-size charge corrections, 12 runs: 2 to 3 s each on 4 vCPUs, summing to 28 s.", "Our DFT code, r²SCAN single point, 4 runs (1 k-point): from 17 s (73 atoms, charged cell) to 56 s (73 atoms, spin-polarised) on 4 vCPUs (Intel Xeon), summing to 2.0 min.", "Its runs, timed or not, include those on the perfect crystal, and any on an element, but not those behind its hull of competing phases."]}}